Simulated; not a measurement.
{"formula": "Pd2In3", "space_group": "P-3m1", "property": "electron–phonon coupling and superconductivity", "method": {"name": "Harmonic phonons and their coupling to the electrons by linear response in r²SCAN, without spin–orbit coupling, and then the isotropic Eliashberg equations, with an assumed μ* of 0.13, the conventional value (arXiv:cond-mat/9604124), which we take at the phonons' root mean square energy", "program": "dft", "known_error": "In our tests on 39 superconductors it gave 0.3 to 5.5 times the measured transition temperature, and typically 1.3 times, on 20 its λ was typically 1.5 times the value inferred from experiment, and a few metals that hardly superconduct, or don't, got transitions of up to 12 K."}, "notes": ["The mesh of phonons stands for a supercell 11 Å wide. The electrons' smearing of 0.4 eV, with which the phonons were calculated, can hide a weak charge-density wave. For the sums over the Fermi surface, the phonons and their coupling were interpolated onto a much denser mesh.", "With an eighth of the points on the mesh for the Fermi surface, λ comes out within 1%. The full mesh's density of states is within 3% of the converged one. The phonons' own mesh wasn't refined. At q = (0.5, 0, 0) and q = (0.5, 0, 0.5) in the reciprocal axes of the cell that is given, where a distortion would double the primitive cell, the phonons are merely interpolated, so an instability there could be missed.", "A transition temperature of zero means that none was found down to 0.1 K."], "values": {"electron_phonon_coupling_lambda": 0.25, "lambda_by_the_element_that_moves": {"Pd": 0.1, "In": 0.15}, "three_lowest_branches_share_of_lambda_percent": 29, "most_strongly_coupled_share_of_the_zone_that_gives_half_of_lambda_percent": 43, "superconducting_temperature_K": 0.0, "superconducting_temperature_at_other_mu_star_K": {"0.10": 0, "0.16": 0}, "superconducting_temperature_anisotropic_K": 0.0, "sommerfeld_coefficient_with_phonon_enhancement_mJ_per_K2_per_mol_of_formula_units": 3.9, "states_of_both_spins_at_fermi_level_per_eV_per_atom": 0.27, "plasma_energy_eV": 5.8, "root_mean_square_fermi_speed_1e6_m_per_s": 0.98, "coupling_weighted_logarithmic_mean_phonon_energy_meV": 11, "coupling_weighted_root_mean_square_phonon_energy_meV": 13, "lambda_times_mean_square_phonon_energy_meV2": 42, "phonon_energy_below_which_half_of_lambda_lies_meV": 12, "highest_phonon_energy_meV": 24}, "structure": {"cell": {"a": 4.562, "c": 5.536}, "sites": [["Pd", "2d", "1/3", "2/3", 0.149], ["In", "1a", 0, 0, 0], ["In", "2d", "1/3", "2/3", 0.6443]], "relaxed_in": "r²SCAN", "starting_structure": "a calculated one from the Materials Project"}, "ground_state": {"method": "r²SCAN", "program": "dft", "energy_above_hull_meV_per_atom": 0, "magnetic_order": "none"}, "run_times": {"this_property": ["r²SCAN single point, 2 runs (5 atoms): 6 s (972 k-points) and 7 s (100 k-points) on 4 vCPUs.", "r²SCAN relaxation, 2 runs (5 atoms): 11 s (448 k-points, 5 steps) and 15 s (972 k-points, 4 steps) on 4 vCPUs (Intel Xeon).", "r²SCAN DFPT electron–phonon coupling with its ground state, Boltzmann resistivity and Eliashberg equations (5 atoms, 486 k-points, 18-point q-mesh, 9,216-point fine k- and q-mesh): 5.6 min on 60 vCPUs (Intel Xeon).", "Together these used 5.7 vCPU-hours."]}}